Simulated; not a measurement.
{"formula": "Hf7As4", "space_group": "C2/m", "property": "orbital make-up of the electronic states", "method": {"name": "r²SCAN, with Löwdin's projections of the states", "program": "our DFT code", "known_error": "In our tests on 61 crystals, our DFT code and VASP agreed within 0.05 eV on a centre and 1 point on a share nine times in ten, but another choice of orbitals often changes a share by 10 to 60% of itself, and typically moves a centre by 0.1 eV, or by 0.3 for an early metal's d and 0.7 for a metal's p."}, "notes": ["Our DFT code projects the states on free atoms' orbitals, made orthogonal by Löwdin's method, and our own script averages over energy, so counts and shares are approximate.", "A shell's centre is the mean energy of the middle 80% of its filled states, over all its element's atoms, and its marks are the means around their 10% and 90% points. Its count includes its share of the bonds, so a formally empty shell has one too.", "Energies are from the Fermi level, and states are counted down to −17 eV. A shell may have gaps between its marks, so its centre is a mean and needn't be a level. Weight in a distant band can pull a mark far out, and the centre too.", "Densities of states are of both spins, and are converged to about 5%, except beside narrow peaks and in dips. Those at the Fermi level are averaged over about 0.1 eV, so beside a steep edge they take in its tail.", "The rest of the states lies in shells that aren't named, such as most elements' outer s, or in no orbital, as between the atoms. Most metals' empty p shells aren't projected on, so their neighbours' counts and shares take in part of that weight.", "These states are calculated without spin–orbit coupling, which would split Hf 5d."], "caution": "The crystal's structure or ground state is in some doubt; see the notes after the results.", "values": {"filled_shells": {"Hf 5d": {"electrons_per_atom": 3.2, "centre_eV": -2.26, "lower_mark_eV": -7.2, "upper_mark_eV": -0.4}, "As 4s": {"electrons_per_atom": 1.4, "centre_eV": -12.09, "lower_mark_eV": -12.8, "upper_mark_eV": -9.6}, "As 4p": {"electrons_per_atom": 3.7, "centre_eV": -4.23, "lower_mark_eV": -6.1, "upper_mark_eV": -2.3}}, "states_at_the_fermi_level_per_eV_per_atom": 0.44, "mean_states_per_eV_per_atom_in_ranges_from_the_fermi_level": {"−1.5 to 0 eV": 0.78, "−0.3 to 0 eV": 0.52, "0 to 0.3 eV": 0.49, "0 to 1.5 eV": 0.42}, "shares_at_the_fermi_level_percent": {"Hf 5d": 87, "As 4p": 5, "As 4s": 1, "the rest": 7}, "states_at_the_fermi_level_per_eV_per_atom_of_its_element": {"Hf 5d": 0.61, "As 4s": 0.008, "As 4p": 0.065}}, "structure": {"cell": {"a": 16.13, "b": 3.593, "c": 14.987, "beta": 104.15}, "sites": [["Hf", "2a", 0, 0, 0], ["Hf", "2d", 0, 0.5, 0.5], ["Hf", "4i", 0.0011, 0, 0.6675], ["Hf", "4i", 0.1797, 0, 0.5433], ["Hf", "4i", 0.1973, 0, 0.3096], ["Hf", "4i", 0.2065, 0, 0.7972], ["Hf", "4i", 0.3366, 0, 0.0311], ["Hf", "4i", 0.4296, 0, 0.8304], ["As", "4i", 0.0631, 0, 0.851], ["As", "4i", 0.1769, 0, 0.1093], ["As", "4i", 0.3717, 0, 0.3382], ["As", "4i", 0.3731, 0, 0.5984]], "relaxed_in": "r²SCAN", "starting_structure": "a calculated one from the Materials Project"}, "ground_state": {"method": "r²SCAN", "program": "our DFT code", "energy_above_hull_meV_per_atom": 5, "magnetic_order": "ferromagnetic", "kind_of_order_is_decided_in_this_method": false}, "notes_on_the_results": {"notes": ["Within 1.5 eV of the Fermi level the density of states, per eV and atom and averaged over about 0.1 eV, is highest (1.04) at −1.00 eV. It stays above half of that from −1.73 to −0.18 eV, which reaches beyond those 1.5 eV. Within 1.5 eV of the Fermi level it is lowest (0.31) at +0.70 eV.", "The remaining notes are on the crystal's structure and ground state.", "The magnetic order is undecided, since a rougher run with opposed spins, which are slight within the atomic spheres, ended near or below parallel spins and wasn't followed up. DFT often gives a metal weak moments that the real one lacks, so this one's may not be real."]}, "run_times": {"this_property": ["Our DFT code, r²SCAN single point with density of states (22 atoms, 300 k-points, 1,805-point k-mesh for the density of states, spin-polarised): 27 min on 16 vCPUs (Intel Xeon)."]}}